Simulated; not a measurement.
{"formula": "Ba2Ge", "space_group": "Pnma", "property": "point defect", "of": {"defect": "Ge vacancy"}, "method": {"name": "DD-RSH-CAM supercell at one k-point, with the atoms held where r²SCAN left them after a search in PBEsol, and corrected for its size", "program": "VASP 6.6.1, with our DFT code for the band gap and the permittivities, and pydefect 0.10.1 for the correction", "known_error": "Seven anion vacancies' levels were 0.2 eV from measured ones on average."}, "notes": ["Charges from +4 to +2 were calculated, in a supercell of 48 atoms whose images lie 13.2 Å apart. There, at one mean-value k-point, away from Γ, VASP relaxed five defect structures with PBEsol, and then, with r²SCAN, the best at each charge that the defect held. A relaxation stops, often at its first step in the second functional, once it is predicted to gain under 4 meV more in the first or 8 meV in the second, and that gain is counted. One that runs out of steps may have up to 50 meV left. The size correction (after Kumagai and Oba) uses a static permittivity of 25 to 38 by axis, from our DFT code's perturbation theory with r²SCAN. That functional gives this crystal a direct gap of only 0.19 eV, so the permittivity is a rough one, from a coarse k-mesh that avoids the points of high symmetry.", "A shallow level's depth isn't the hybrid's own, since the model takes its mass and permittivity from the study in r²SCAN."], "caution": "Some of these results are doubtful; see the notes after them.", "values": {"host_band_gap_eV": 0.19, "stable_charges": [2, 1, 0], "further_charges_may_be_stable": true, "transition_levels": [{"charges": "+2/+1", "above_valence_band_eV": 0.18, "below_conduction_band_eV": 0.01, "kind": "shallow donor"}, {"charges": "+1/0", "above_valence_band_eV": 0.19, "below_conduction_band_eV": 0.0, "kind": "shallow donor"}]}, "structure": {"cell": {"a": 8.485, "b": 5.443, "c": 10.143}, "sites": [["Ba", "4c", 0.0173, 0.25, 0.1716], ["Ba", "4c", 0.1466, 0.25, 0.5846], ["Ge", "4c", 0.2491, 0.25, 0.9017]], "relaxed_in": "r²SCAN", "starting_structure": "a measured one from the Crystallography Open Database"}, "ground_state": {"method": "r²SCAN", "program": "our DFT code", "energy_above_hull_meV_per_atom": 0, "magnetic_order": "none"}, "notes_on_the_results": {"notes": ["Those differ slightly, which adds to the error of any difference between the runs, and can by itself fail a check.", "VASP then ran DD-RSH-CAM on two of the defect's structures and on the perfect cell, with the atoms held. Those are the states that were stable in r²SCAN or might become so, and the hybrid hasn't tested any other charge. The valence-band top is the perfect cell's highest level, moved by r²SCAN's step from its k-point to the true top, and the gap of 0.2 eV is DD-RSH-CAM's by our DFT code. DD-RSH-CAM's share of exact exchange falls from 100% at short range to 6% at long range, which is the inverse of the crystal's electronic permittivity, and is half way between at 0.4 Å.", "As the Fermi level rises through the gap, the defect's charge goes from +2 to +1, then 0. (+2/+1) is shallow: no supercell had that charge, and a hydrogen-like model with a calculated band mass of 0.28 free-electron masses binds it by roughly 0.015 eV. (+1/0) is shallow: no supercell had that charge, and a hydrogen-like model with a calculated band mass of 0.28 free-electron masses binds it by under 0.01 eV. No negative state was found to be stable in the gap.", "Counting from the valence-band top, the study from r²SCAN's energies, in HSE06's gap of 0.3 eV, has (+2/+1) shallow, about 0.015 eV from the conduction-band bottom by a hydrogen-like model; (+1/0) shallow, under 0.01 eV from the conduction-band bottom by a hydrogen-like model.", "At a charge of +2, its 7 nearest Ba (at first 3.33 to 3.61 Å away) move by up to 0.2 Å outwards and 0.1 Å inwards.", "No run was made at a charge of +1 and 0, so a deeper state there isn't ruled out. No run was made at a negative charge, since the search stops where PBEsol shows no level of the defect's own for more electrons, so such a state isn't ruled out.", "The remaining notes are on the crystal's structure and ground state.", "In r²SCAN, a gap as narrow as this crystal's is often half the real one, or less."]}, "run_times": {"this_property": ["Our DFT code, r²SCAN DFPT permittivity and Born charges with their ground state (12 atoms, 90 k-points, further k-points of its own for the field's response): 1.8 min on 16 vCPUs (AMD EPYC).", "Our DFT code, RPA@r²SCAN dielectric matrix at one q-point with its ground state (12 atoms, 2 k-points, 1,954 empty bands, 150 eV screening cutoff): 72 s on 16 vCPUs (AMD EPYC).", "Our DFT code, DD-RSH-CAM single point (12 atoms, 32 k-points): 1.9 min on 32 vCPUs (AMD EPYC).", "Our DFT code, DD-RSH-CAM's screened stand-in single point with band energies, 2 runs (12 atoms, 32 k-points): 2.4 min (bands at 2 k-points) and 2.4 min (bands at 4 k-points) on 32 vCPUs (AMD EPYC).", "Our DFT code, r²SCAN single point, 2 runs (12 atoms): 12 s (24 k-points) and 19 s (90 k-points) on 4 vCPUs (AMD EPYC).", "Our DFT code, HSE06 single point with band energies, 2 runs (12 atoms, 32 k-points): 1.9 min (bands at 2 k-points) and 2.0 min (bands at 4 k-points) on 32 vCPUs (AMD EPYC).", "Our DFT code, r²SCAN single point with band energies (12 atoms, 54 k-points, bands at 4 k-points): 17 s on 4 vCPUs (AMD EPYC).", "Our DFT code, r²SCAN DFPT permittivity and Born charges with their ground state (12 atoms, 24 k-points): 3.1 min on 16 vCPUs (AMD EPYC).", "Our DFT code, r²SCAN DFPT Γ-point phonons with their ground state (12 atoms, 24 k-points): 9.8 min on 16 vCPUs (AMD EPYC).", "pydefect, finite-size charge corrections, 9 runs: 2 s each on 4 vCPUs, summing to 18 s.", "Its runs, timed or not, include those on the perfect crystal, and the semilocal search for the defect's structures."]}}